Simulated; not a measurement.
{"formula": "AlCr5S8", "space_group": "F-43m", "property": "lattice thermal conductivity", "of": {"temperature_K": 600}, "method": {"name": "the phonons' Boltzmann equation with three-phonon, four-phonon and isotope scattering but none by spins, and wave-like tunnelling between branches, on forces from r²SCAN", "program": "The DFT code, phono3py 4.13 and FourPhonon 1.3, with our own scripts for the force constants", "known_error": "In our test of r²SCAN near 300 K on 44 crystals that are bonded in three dimensions, it lay typically 13% above single crystals' measured values and 50% above polycrystals', and one in ten was off by a factor of 2. None of those was a metal or a magnet, or held hydrogen."}, "notes": ["The crystal is taken as perfectly ordered, and any mixing of its elements on one kind of site, as in a solid solution, would usually lower the conductivity, and greatly if their masses differ widely.", "The conductivity is a mean over directions, for the perfect lattice as it is at 0 K, whether or not that survives to this temperature.", "The force constants were fitted to the forces in 56 randomly displaced supercells, with Born charges found by perturbation theory with PBEsol+U, on the crystal as relaxed in that, with a U of 2.8 eV on Cr.", "The forces are those of the ferromagnetic state that was calculated, at 0 K. Heat that the spins carry is left out, and so is their scattering of phonons. That scattering would lower the lattice's part, above all where the spins are disordered. In our test at 300 K, MnF₂, MnO and MnTe, and NiO and Fe₂O₃ with a U, came out at 0.7 to 1.4 times their measured conductivities, but Cr₂O₃ at 3.4 times.", "The strongest bonds set the cubic forces' share, which says little of a loosely held atom.", "The carriers' medians are weighted by the heat that each mode carries, and that of the free path needn't be the product of the other two. These medians follow whichever modes still carry the heat, so more scattering can raise them.", "Branches are counted from the lowest at each wavevector.", "The phonons' mesh has 729 wavevectors, and a listed mode's share of the heat is that of all its equivalent wavevectors together. The modes nearest Γ also stand for the longer waves that the mesh misses, so their shares, and those of the lowest frequencies, depend on the mesh.", "Tunnelling between branches is in the conductivity, and is left out of the shares of the heat and of the medians.", "An element's sites are numbered in the order in which the structure lists them.", "The heat capacity and the diffusivity too are the vibrations' alone.", "Wavevectors q are in the reciprocal axes of the conventional cell.", "The remaining notes are on the crystal's structure and ground state.", "r²SCAN can choose the wrong magnetic order, or give one to a crystal that really has none."], "caution": "The crystal's structure or ground state is in some doubt; see the notes after the results.", "values": {"conductivity_W_per_m_K": 7.5, "isotopically_pure_conductivity_W_per_m_K": 7.5, "conductivity_in_100_nm_grains_W_per_m_K": 4.2, "frequency_below_which_heat_is_carried_in_100_nm_grains_cm-1": {"50%": 76, "90%": 193}, "percent_of_heat_by_the_lowest_three_branches_in_100_nm_grains": 77, "lattice_thermal_diffusivity_mm2_per_s": 3.4, "isochoric_heat_capacity_MJ_per_m3_K": 2.2, "heat_carriers": {"median_free_path_nm": 75, "median_speed_km_per_s": 3.3, "median_lifetime_ps": 17, "percent_of_heat_capacity_that_carries_half_the_heat": 0.71}, "frequency_below_which_heat_is_carried_cm-1": {"50%": 58, "90%": 145}, "percent_of_heat_by_frequency_cm-1": {"0 to 25": 6, "25 to 50": 35, "50 to 75": 24, "75 to 100": 19, "100 to 125": 4, "125 to 150": 3, "150 to 175": 2, "175 to 200": 2, "200 to 225": 2, "over 225": 3}, "percent_of_heat_by_branch": {"1": 26, "2": 36, "3": 25, "4": 1, "5": 1, "6": 1, "7 to 42": 10}, "modes_that_carry_the_most_heat": [{"branch": 3, "at": "q = (1/9, 1/9, 1/9)", "equivalent_wavevectors": 8, "frequency_cm-1": 42, "speed_km_per_s": 6.6, "lifetime_ps": 40, "percent_of_heat": 7.8}, {"branch": 1, "at": "q = (2/9, 0, 0)", "equivalent_wavevectors": 6, "frequency_cm-1": 27, "speed_km_per_s": 3.6, "lifetime_ps": 140, "percent_of_heat": 5.5}, {"branch": 2, "at": "q = (2/9, 0, 0)", "equivalent_wavevectors": 6, "frequency_cm-1": 27, "speed_km_per_s": 3.6, "lifetime_ps": 140, "percent_of_heat": 5.5}, {"branch": 2, "at": "q = (2/9, 2/9, 0)", "equivalent_wavevectors": 12, "frequency_cm-1": 38, "speed_km_per_s": 3.6, "lifetime_ps": 64, "percent_of_heat": 4.3}, {"branch": 3, "at": "q = (1/3, 1/9, 1/9)", "equivalent_wavevectors": 24, "frequency_cm-1": 77, "speed_km_per_s": 5.9, "lifetime_ps": 13, "percent_of_heat": 4.2}, {"branch": 2, "at": "q = (1/3, 1/9, 1/9)", "equivalent_wavevectors": 24, "frequency_cm-1": 42, "speed_km_per_s": 3.3, "lifetime_ps": 37, "percent_of_heat": 3.8}, {"branch": 3, "at": "q = (2/9, 0, 0)", "equivalent_wavevectors": 6, "frequency_cm-1": 46, "speed_km_per_s": 6.1, "lifetime_ps": 27, "percent_of_heat": 3.2}, {"branch": 1, "at": "q = (1/9, 1/9, 1/9)", "equivalent_wavevectors": 8, "frequency_cm-1": 21, "speed_km_per_s": 3.2, "lifetime_ps": 65, "percent_of_heat": 3.1}], "heat_capacity_weighted_anharmonic_linewidth_percent_of_frequency": 1.5, "cubic_forces_at_classical_thermal_displacements_percent_of_harmonic": 24, "four_phonon_percent_of_heat_carrying_phonons_scattering": 7, "tunnelling_percent_of_conductivity": 4}, "structure": {"cell": {"a": 10.056}, "sites": [["Al", "4a", 0, 0, 0], ["Cr", "4c", 0.25, 0.25, 0.25], ["Cr", "16e", 0.6222, 0.6222, 0.6222], ["S", "16e", 0.3853, 0.3853, 0.3853], ["S", "16e", 0.8683, 0.8683, 0.8683]], "relaxed_in": "r²SCAN", "starting_structure": "a calculated one from the Open Quantum Materials Database"}, "ground_state": {"method": "r²SCAN", "program": "dft", "energy_above_hull_meV_per_atom": 0, "magnetic_order": "ferromagnetic"}, "notes_on_the_results": {"notes": ["The conductivity would be 8% higher without four-phonon scattering, and 1% lower in the relaxation-time approximation.", "Our own correction for the longest sound waves, which phono3py's mesh samples poorly, gives 14% of the conductivity.", "The grains' walls are taken to scatter every phonon. The conductivity in grains includes 0.26 W/(m K) of tunnelling, which was calculated again with the walls' scattering added to the modes' widths.", "Tunnelling isn't calculated again for the mean values without four-phonon scattering and with one isotope of each element, but is held at 0.26 W/(m K).", "By the fitted force constants, the lowest optical mode at Γ is 136 cm⁻¹, with 61% of its kinetic energy on Cr (61% on Cr2) and 39% on S (25% on S1 and 13% on S2); and the lowest mode of the waves that double the cell, at L, is 75 cm⁻¹, moving the atoms mostly across the wavevector, with 54% of its kinetic energy on Cr (43% on Cr2 and 11% on Cr1) and 45% on S (28% on S1 and 17% on S2). A mode can be low because its atoms are heavy, so these shares needn't show which atom is held most loosely.", "A separate calculation of its harmonic spectrum, by frozen waves, found no imaginary mode at its own wavevectors.", "The remaining notes are on the crystal's structure and ground state.", "Without a U, the gap in r²SCAN of a compound with moments on an open d shell can be several times too narrow."]}, "run_times": {"this_property": ["Drawing of randomly displaced supercells: 1 s on 4 vCPUs (AMD EPYC).", "r²SCAN single point, 60 runs (spin-polarised): from 11 s (42 atoms, 9 k-points) to 63 s (70 atoms, 16 k-points) on 16 vCPUs (AMD EPYC), summing to 26 min.", "PBEsol+U single point, 2 runs (14 atoms, spin-polarised): 14 s (4×4×4 k-mesh) and 15 s (6×6×6 k-mesh) on 4 vCPUs (AMD EPYC).", "PBEsol+U relaxation (14 atoms, 4×4×4 k-mesh, spin-polarised, 5 steps): 17 s on 4 vCPUs (AMD EPYC).", "PBEsol+U single point with band energies, 2 runs (14 atoms, 6×6×6 k-mesh, spin-polarised): 27 s (bands at 32 k-points) and 32 s (bands at 21 k-points) on 4 vCPUs (AMD EPYC).", "PBEsol+U DFPT permittivity and Born charges with their ground state (14 atoms, 5×5×5 k-mesh, further k-points of its own for the field's response, spin-polarised): 39 s on 16 vCPUs (AMD EPYC).", "phono3py and FourPhonon, phonon Boltzmann transport with three-phonon scattering and randomly sampled four-phonon processes, after a fit of force constants to given forces (14 atoms, 729 three-phonon q-points): 89 s on 16 vCPUs (Intel Xeon).", "Together these used 7.7 vCPU-hours."]}}